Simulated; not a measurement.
{"film": "amorphous In–Ga–Zn oxide (In:Ga:Zn = 5:1:3)", "defect": "an oxygen vacancy", "series": "Oxygen vacancies in amorphous In–Ga–Zn oxide (In:Ga:Zn = 5:1:3), from site to site", "method": "Plane-wave PAW DFT in our DFT code, at the one k-point (¼, ¼, ¼) and at the film's own fixed lattice. r²SCAN found the structures, with the middle of a smooth cutoff at 330 eV in the searches and then at 540 eV. HSE06, DD-PBE0 and HISS are single points at those structures, at 510 eV. DD-PBE0 has 1/ε∞ = 0.255 of exact exchange, by the film's calculated ε∞, and HISS is a double range-separated hybrid. An even number of electrons was relaxed without spin, and then tested for a lower magnetic state in r²SCAN, but in the hybrids only at saddles with a narrow gap. \"HSE06, relaxed\" is no single point, but has each structure converged again in HSE06. At each charge DFT relaxed starting structures about the site, and for a full shell that stayed there a learned potential proposed more. The lowest form at the site was taken, which needn't be the lowest in the cell. Where hops were searched, it then settled, step by step, into any lower minimum that it reaches with its electrons kept, either over less than 0.2 eV or, if that minimum is no hop away, by a way no higher than its lowest hop. Values are for the settled form unless they say otherwise. A vacancy lies at that O site of the perfect film which is left over when all O are matched to those by the least movement, so it can move while trapped electrons stay on some of the same metals. An ionised one often settles at another site, and its main level then includes that move. Annealing, which wasn't done, would let an ionised one find lower sites and the glass close up further about it, and so raise its levels. A formation energy has the Fermi level at the conduction edge, counts O from ½O₂ and H from ½H₂ at rest, and has Kumagai and Oba's correction for a charge's images. A level (q/q′) is the Fermi level at which those charges tie. Levels are counted from the same method's conduction edge in the perfect cell, with its atoms at rest, so a negative one is in the gap and a positive one in the band. That edge is at Γ, from a 2×2×2 mesh. Electrons that spread over more than a quarter of the atoms are the band's, and give no value. Atoms' shares and charges, lengths and harmonic wavenumbers are r²SCAN's. A free energy adds the ideal gas and three modes for each atom that comes or goes, and no other change in the film's vibrations or edges. To see whether the glass itself had relaxed, each full shell's form was undone, with any missing O put back in the best of up to 25 holes. A form one hop away wasn't, and may include such a gain. It's the end of one of the lowest few hops, and others may end lower. In, Ga and Zn count as bonded to O within 2.65, 2.35 and 2.5 Å, and to H within 2.45, 2.2 and 2.25. A bond to O is broken or made if it passes that by 0.15 Å on both sides. Coordinates are in Å from the O, the vacant site, the H or the middle of two H.", "film's_making": "The film is modelled by 6 cubic, periodic and stoichiometric cells of 168 atoms, with no surface and no hydrogen of their own. A learned potential cooled each from a melt, at 10 K/ps from 1,900 to 700 K, at no pressure. 2 more of this film's cells were dropped for beginning to crystallise. r²SCAN relaxed the cells to zero pressure, though a cube keeps a shear stress of about 1 GPa, and aged them: it put a vacancy (neutral, and +2) or a proton at each O, or a hydride beside each metal atom, relaxed, undid that and relaxed again, and kept any form that was over 0.04 eV lower with no O–O or metal–metal bond. A wider search can still find lower ones. A sputtered or ALD film isn't made so, and its structure may differ.", "known_errors": "At 34 sites r²SCAN's search was repeated with twice the effort and another seed. Of their 60 forms, 49 kept their energy within 0.05 eV. Seven came out lower, by up to 0.4 eV (about 30% of r²SCAN's gap), and four higher, by up to 0.75. Forms in five compositions were relaxed again in cells eight times as large, in r²SCAN at the lower cutoff and with no new search. Some bare vacancies then gave their electrons to the band, and fell by 0.4 to 1.5 eV (30% of r²SCAN's gap or more), so the small cell can hold forms that a film wouldn't. They were all three neutral ones whose filled level lay within 0.3 eV of the conduction edge, three of 13 from there to 0.7, and seven of nine at +1 within 0.6, but none of 13 deeper forms. With electrons kept at the defect, 39 levels moved by 0.05 eV (root mean square; 4% of that gap), and 81 formation energies by 0.06, but 20 others, in which more than five atoms move over 0.5 Å, by 0.18 (15%). At the same structures, 16 r²SCAN levels differed in VASP by 0.04 eV, and 40 formation energies by 0.07 (root mean squares; 3 and 5% of the gap). From each method's conduction edge, 29 levels lay on average 0.57 eV higher in r²SCAN than in the RPA with G₀W₀'s edge, and 0.40 higher in HSE06 (19 and 14% of G₀W₀'s gap). DD-PBE0's and HISS's differed from the RPA's by 2 and 5% of it (root mean squares), though their gaps are 17% wider. Where the ionised vacancy barely stays at its site, how far it settles depends on the search. ", "lab_check": "We found no measured thermodynamic level or formation energy of this defect in an amorphous film, so those and their trends with composition are unchecked. In crystalline ZnO, each method makes the vacancy deep, with no stable +1 charge, as is observed. Its filled level's depth there was 32% (1.0 eV) less than its absorption peak's energy in HSE06, which misses our bar of 0.8 eV, and 9 to 11% less in DD-PBE0 and HISS. With no bar set, 53 neutral vacancies' filled levels in amorphous InGaZnO₄ were compared with the mean optical depths of states in two sorts of transistor, which were put down to vacancies only by comparison with DFT. On average HSE06's were 17 and 31% too shallow, DD-PBE0's 36 and 13% too deep, and HISS's within 15%. HSE06's gap of amorphous InGaZnO₄ is 21% under measured ones, and DD-PBE0's and HISS's are 8 to 9% over.", "cell": {"atoms": "In40 Ga8 Zn24 O96", "side_Å": 12.89, "film's_density_g/cm³": 6.31}, "site": "cell 1, site 110 (In4), an O that was chosen at random, apart from its cell's others", "that_O_in_the_perfect_film": {"its_metals_(and_how_many_O_each_has)": "In at 2.10 Å (6 O), In at 2.12 Å (5 O), In at 2.16 Å (6 O), In at 2.23 Å (6 O)", "Bader_charge_e": -1.25, "electron's_potential_energy_over_the_mean_at_O_eV": 0.35, "atoms_within_3.5_Å_xyz": "O 0.00 0.00 0.00; In 0.48 1.24 1.62; In -1.78 -0.98 0.62; In -0.51 1.20 -1.73; In 1.87 -0.95 -0.75; O -2.39 0.07 -1.11; O 2.45 0.62 0.79; O -0.70 2.63 -0.12; O 1.00 -2.59 0.25; O 1.48 0.48 -2.31; O -0.70 -1.04 2.50; O -0.49 -2.17 -2.25"}, "cell's_gap_eV": {"r²SCAN": 1.08, "HSE06": 2.11, "DD-PBE0": 2.85, "HISS": 3.04, "HSE06, relaxed": 2.16}, "calculated_static_permittivity_in_the_correction": 14.3, "charges": [{"charge": "+2", "starting_structures": "22", "film's_change": {"furthest_move": "Zn by 0.64 Å", "move_over_0.5_Å": "1 Zn and 2 O", "bonds_broken": "1 In–O and 2 Zn–O", "bonds_made": "1 Zn–O"}, "atoms_within_3.5_Å_xyz": "In 0.44 1.25 1.70; O -0.48 -0.66 2.07; O -2.10 -0.05 -1.06; In -1.98 -1.09 0.69; In -0.63 1.29 -1.91; O -0.51 2.35 -0.04; In 2.05 -1.01 -0.86; O 2.28 0.57 0.71; O 0.95 -2.41 0.21; O 1.39 0.53 -2.17; O -0.44 -2.18 -2.30", "formation_energy_eV": {"r²SCAN": 1.46, "HSE06": 1.54, "DD-PBE0": 2.2, "HISS": 2.55, "HSE06, relaxed": 1.63}, "of_which_the_images'_correction_in_r²SCAN_eV": 0.35, "to_add_for_a_free_energy_eV": {"for its O, against 0.2 bar of O₂": {"100 °C": -0.4}}}, {"charge": "+1", "starting_structures": "1, of which 1 gave electrons to the conduction band", "no_form": "r²SCAN found none here, and the hybrids weren't tried."}, {"charge": "0", "starting_structures": "58, of which 55 gave electrons to the conduction band and 3 went to another place or bonding", "no_form": "r²SCAN found none here, and the hybrids weren't tried."}], "level_(+2/0)_from_the_conduction_edge_eV": "None was found: in r²SCAN no starting structure held further electrons at the defect while that stayed at its site, so there it's a shallow donor.", "note_on_the_runs": "A run of rough relaxations has up to four, with the time of all and the steps of the longest.", "run_times": ["rough r²SCAN relaxations of a search, in our DFT code, 15 runs (167 to 168 atoms): 58 to 391 s each on 8 vCPUs (AMD EPYC).", "relaxations with a learned potential, and not DFT (167 atoms): 7 s on one shared H100.", "rough r²SCAN relaxations of a search, in our DFT code, 10 runs (167 atoms): 418 to 824 s each on 4 vCPUs (AMD EPYC, Intel Xeon).", "r²SCAN relaxation and single point, in our DFT code, 2 runs (167 to 168 atoms): 211 to 237 s each on 8 vCPUs (AMD EPYC).", "single points in HSE06, DD-PBE0, HISS, with the search for lower states, in our DFT code, 2 runs (167 to 168 atoms): 40 to 44 s each on one H200.", "HSE06 relaxation and single point, in our DFT code, 2 runs (167 to 168 atoms): 20 to 23 s each on one H200.", "the molecule O₂ in each method, in our DFT code (2 atoms): 43 s on one H200.", "r²SCAN force constants by finite differences, in our DFT code (168 atoms): 269 s on 8 vCPUs (AMD EPYC).", "r²SCAN relaxation and single point, in our DFT code (168 atoms): 18 s on one H200.", "single points in r²SCAN, HSE06, DD-PBE0, HISS, with the search for lower states, in our DFT code (168 atoms): 125 s on one H100.", "single points in HSE06, with the search for lower states, in our DFT code (168 atoms): 44 s on one H200."]}